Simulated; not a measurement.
{"formula": "C15H13N3O5SZn", "space_group": "P-1", "property": "orbital make-up of the electronic states", "method": {"name": "r²SCAN+rVV10, with Löwdin's projections of the states", "program": "our DFT code", "known_error": "In our tests on 61 crystals, our DFT code and VASP agreed within 0.05 eV on a centre and 1 point on a share nine times in ten, but another choice of orbitals often changes a share by 10 to 60% of itself, and typically moves a centre by 0.1 eV, or by 0.3 for an early metal's d and 0.7 for a metal's p."}, "notes": ["Our DFT code projects the states on free atoms' orbitals, made orthogonal by Löwdin's method, and our own script averages over energy, so counts and shares are approximate.", "A shell's centre is the mean energy of the middle 80% of its filled states, over all its element's atoms, and its marks are the means around their 10% and 90% points. Its count includes its share of the bonds, so a formally empty shell has one too.", "What a shell has below the lowest energy that is counted, as in the 2s bands of N, O and F, is left out, so its count can be short.", "In our tests against measurement (in arXiv:1505.05245 and arXiv:2007.11150), r²SCAN put the d states of Zn and Cd 1.6 to 3.2 eV too high.", "Energies are from the valence-band top, and states are counted down to −12 eV, or −17 for Zn 3d. A shell may have gaps between its marks, so its centre is a mean and needn't be a level. Weight in a distant band can pull a mark far out, and the centre too.", "The shares of the highest filled and the lowest empty state are means over any states that are degenerate with them. Those within 0.3 eV can differ, since a flatter band nearby can outweigh that state.", "The rest of the states lies in shells that aren't named, such as most elements' outer s, or in no orbital, as between the atoms. Most metals' empty p shells aren't projected on, so their neighbours' counts and shares take in part of that weight.", "The remaining notes are on the crystal's structure and ground state.", "In a crystal of molecules, the gap in r²SCAN+rVV10 was typically 35 to 45% narrower than by G₀W₀ in our tests."], "values": {"filled_shells": {"N 2p": {"electrons_per_atom": 3.7, "centre_eV": -4.34, "lower_mark_eV": -9.6, "upper_mark_eV": -0.9}, "H 1s": {"electrons_per_atom": 0.6, "centre_eV": -5.83, "lower_mark_eV": -9.9, "upper_mark_eV": -3.1}, "Zn 3d": {"electrons_per_atom": 9.9, "centre_eV": -4.35, "lower_mark_eV": -5.6, "upper_mark_eV": -2.5}, "C 2p": {"electrons_per_atom": 2.8, "centre_eV": -4.91, "lower_mark_eV": -9.9, "upper_mark_eV": -1.2}, "O 2p": {"electrons_per_atom": 5.0, "centre_eV": -2.83, "lower_mark_eV": -7.0, "upper_mark_eV": -0.4}, "S 3p": {"electrons_per_atom": 1.2, "centre_eV": -5.99, "lower_mark_eV": -7.3, "upper_mark_eV": -3.2}}, "shares_within_0.3_eV_of_the_valence_band_top_percent": {"O 2p": 57, "C 2p": 31, "N 2p": 6, "Zn 3d": 3, "H 1s": 1, "the rest": 2}, "shares_within_0.3_eV_of_the_conduction_band_bottom_percent": {"C 2p": 64, "N 2p": 30, "the rest": 5}, "shares_of_the_highest_filled_state_percent": {"C 2p": 92, "O 2p": 5, "N 2p": 2}, "shares_of_the_lowest_empty_state_percent": {"C 2p": 61, "N 2p": 33, "O 2p": 1, "the rest": 4}}, "structure": {"cell": {"a": 9.625, "b": 9.469, "c": 9.946, "alpha": 106.23, "beta": 117.82, "gamma": 100.73}, "sites": [["N", "2i", 0, 0.2482, 0.2442], ["N", "2i", 0.1816, 0.5503, 0.4428], ["N", "2i", 0.2013, 0.0928, 0.3121], ["H", "2i", -0.0159, 0.869, 0.4613], ["H", "2i", 0.0598, 0.6408, 0.0837], ["H", "2i", 0.151, 0.2312, 0.982], ["H", "2i", 0.1948, 0.4084, 0.7435], ["H", "2i", 0.2945, 0.9412, 0.657], ["H", "2i", 0.3136, 0.1061, 0.0335], ["H", "2i", 0.33, 0.6403, 0.9208], ["H", "2i", 0.3627, 0.8068, 0.2948], ["H", "2i", 0.3648, 0.2704, 0.889], ["H", "2i", 0.3629, 0.252, 0.7291], ["H", "2i", 0.4114, 0.7239, 0.6359], ["H", "2i", 0.4443, 0.102, 0.4433], ["H", "2i", 0.4748, 0.9271, 0.0859], ["Zn", "2i", 0.2582, 0.3501, 0.4068], ["C", "2i", 0.0184, 0.1606, 0.8894], ["C", "2i", 0.0143, 0.5125, 0.3373], ["C", "2i", 0.0374, 0.0031, 0.1938], ["C", "2i", 0.0601, 0.3751, 0.6584], ["C", "2i", 0.0412, 0.7807, 0.4577], ["C", "2i", 0.0767, 0.9089, 0.8441], ["C", "2i", 0.0864, 0.6562, 0.7779], ["C", "2i", 0.0993, 0.7677, 0.1478], ["C", "2i", 0.2134, 0.82, 0.5655], ["C", "2i", 0.2505, 0.9786, 0.9632], ["C", "2i", 0.2593, 0.7166, 0.8989], ["C", "2i", 0.269, 0.861, 0.2677], ["C", "2i", 0.2783, 0.7008, 0.554], ["C", "2i", 0.3139, 0.0231, 0.348], ["C", "2i", 0.3404, 0.8796, 0.9911], ["O", "2i", 0.2745, 0.5251, 0.1513], ["O", "2i", 0.325, 0.192, 0.7787], ["O", "2i", 0.392, 0.3751, 0.309], ["O", "2i", 0.4261, 0.3705, 0.6318], ["O", "2i", 0.46, 0.3993, 0.1112], ["S", "2i", 0.4197, 0.4813, 0.2286]], "relaxed_in": "r²SCAN+rVV10", "starting_structure": "a measured one from the Crystallography Open Database"}, "ground_state": {"method": "r²SCAN+rVV10", "program": "our DFT code", "energy_above_hull_meV_per_atom": 208, "magnetic_order": "none"}, "notes_on_the_results": {"notes": ["The remaining notes are on the crystal's structure and ground state.", "Its volume ends 6% smaller than in the measured structure from which it began. The calculation leaves out thermal and zero-point expansion."]}, "run_times": {"this_property": ["Our DFT code, r²SCAN+rVV10 single point with density of states (76 atoms, 48 k-points, 7×7×7 k-mesh for the density of states): 4.0 min on 16 vCPUs (AMD EPYC)."]}}